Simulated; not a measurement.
{"series": "the reactions of one O vacancy (at O71, a vacancy of O) in a stack of amorphous Hf₀.₅Zr₀.₅O₂ on amorphous SiO₂, by the reagent", "what_changes": "the reagent", "about": "These values are gathered from the members' own records, and the series may have further members that aren't given here. A pair of members is compared in the methods that have both. The methods disagree on it if two put it in opposite orders, each by more than any stated margin, and it's otherwise too close to tell if one is within that margin. Signs are counted likewise. A percentage is null where the mean size is within the margin. Agreement between methods doesn't show that they're right.", "quantities": [{"quantity": "the barrier from the start, in eV", "methods_and_checks": [{"for": ["H that leaves", "a proton that strips its H"], "about": "Plane-wave PAW DFT, with waves that fade out about a cutoff of 510 eV and end at 561, the one k-point (¼, ¼, ¼) and 0.01 eV of Gaussian smearing. A learned potential proposed each route, and r²SCAN and HSE06 each relaxed its ends and its elastic band, unless a member's note says otherwise. The other hybrids are single points on HSE06's path, and the other functionals on r²SCAN's. Each member has its own lowest route, so the partner atoms can differ, as well as what the series changes. A route has a start and an end. Each is this route's own local minimum, with the reactants or the products side by side, and their lowest form can lie well under it. Against 10 measured activation energies of H₂'s reaction with dangling bonds and of the H's loss, with zero-point terms, HSE06 was 0.35 eV off on average (16% of their size). That missed our marks, but beat predicting no change between like cases. The others' mean misses were: HISS 0.36 eV (17%), r²SCAN 0.39 eV (18%). At the Si and Ge of a channel, its barriers counted from H₂ in the gas were on average 0.33 eV too low (21%), and its energies to free an H atom 0.48 eV too high (18%). Some of the measured barriers count from H₂ dissolved in the oxide, which could move that first error by 0.1 eV (6%) either way. Those are all in Si, SiGe, SiC or SiO₂, and no other material's, passivant's or step's energy was checked."}, {"for": ["H₂"], "about": "Plane-wave PAW DFT, with waves that fade out about a cutoff of 510 eV and end at 561, the one k-point (¼, ¼, ¼) and 0.01 eV of Gaussian smearing. A learned potential proposed each route, and r²SCAN and HSE06 each relaxed its ends and its elastic band, unless a member's note says otherwise. The other hybrids are single points on HSE06's path, and the other functionals on r²SCAN's. Each member has its own lowest route, so the partner atoms can differ, as well as what the series changes. A route has a start and an end. Each is this route's own local minimum, with the reactants or the products side by side, and their lowest form can lie well under it. A site alone was relaxed once from the clean stack's structure, with no search for lower forms. Against 10 measured activation energies of H₂'s reaction with dangling bonds and of the H's loss, with zero-point terms, HSE06 was 0.35 eV off on average (16% of their size). That missed our marks, but beat predicting no change between like cases. The others' mean misses were: HISS 0.36 eV (17%), r²SCAN 0.39 eV (18%). At the Si and Ge of a channel, its barriers counted from H₂ in the gas were on average 0.33 eV too low (21%), and its energies to free an H atom 0.48 eV too high (18%). Some of the measured barriers count from H₂ dissolved in the oxide, which could move that first error by 0.1 eV (6%) either way. Those are all in Si, SiGe, SiC or SiO₂, and no other material's, passivant's or step's energy was checked."}], "members": [{"member": "H that leaves", "note": "The step is H in the O vacancy → the vacancy + H on a nearby anion, in a cell of charge +1. In HSE06 the program warned that an end may lie above its minimum, which would make the barrier from it too low. In r²SCAN the end lies under 0.03 eV below the top, and so is hardly a minimum. In r²SCAN another route's end, with the products placed otherwise, lies 0.98 eV under this one's, so the barrier from there is that much higher.", "HSE06": 2.08, "HISS": 2.32, "r²SCAN": 2.17}, {"member": "H₂", "note": "The step is the O vacancy + H₂ → 2 H on its cations. In HSE06 and r²SCAN the start's H₂ is stretched, so it is bound to the site and not free. In r²SCAN another route's start, with the reactants placed otherwise, lies 0.24 eV under this one's, so the barrier from there is that much higher.", "HSE06": 0.15, "HISS": 0.18, "r²SCAN": 0.1, "r²SCAN+rVV10": 0.11, "RPBE": 0.15}, {"member": "a proton that strips its H", "note": "The step is H in the O vacancy + H on a nearby anion → the vacancy + H₂, in a cell of charge +2. In HSE06 and r²SCAN an atom over 5 Å away moves by over 0.4 Å between the ends, so the energies may include a change in the stack itself. In r²SCAN the path passes a well of at least 0.75 eV, so it is more than one step, and only one of its tops was climbed.", "HSE06": 2.03, "HISS": 2.2, "r²SCAN": 2.03}], "agreement": {"margin": 0.05, "all methods": {"on_each_member's_sign": {"agree": 3, "disagree": 0}, "on_each_pair's_order": {"agree": 2, "disagree": 0, "too_close_to_tell": 1}}, "HISS against HSE06": {"on_each_member's_sign": {"agree": 3, "disagree": 0}, "on_each_pair's_order": {"agree": 2, "disagree": 0, "too_close_to_tell": 1}, "mean_difference": 0.147, "mean_absolute_difference_as_percent_of_the_mean_size": 10.3, "mean_absolute_difference_in_changes_between_members_as_percent_of_their_mean_size": 10.9}, "r²SCAN against HSE06": {"on_each_member's_sign": {"agree": 3, "disagree": 0}, "on_each_pair's_order": {"agree": 2, "disagree": 0, "too_close_to_tell": 1}, "mean_difference": 0.0133, "mean_absolute_difference_as_percent_of_the_mean_size": 3.3, "mean_absolute_difference_in_changes_between_members_as_percent_of_their_mean_size": 7.3}}}, {"quantity": "the reverse barrier, in eV", "methods_and_checks": [{"for": ["H that leaves", "a proton that strips its H"], "about": "Plane-wave PAW DFT, with waves that fade out about a cutoff of 510 eV and end at 561, the one k-point (¼, ¼, ¼) and 0.01 eV of Gaussian smearing. A learned potential proposed each route, and r²SCAN and HSE06 each relaxed its ends and its elastic band, unless a member's note says otherwise. The other hybrids are single points on HSE06's path, and the other functionals on r²SCAN's. Each member has its own lowest route, so the partner atoms can differ, as well as what the series changes. A route has a start and an end. Each is this route's own local minimum, with the reactants or the products side by side, and their lowest form can lie well under it. Against 10 measured activation energies of H₂'s reaction with dangling bonds and of the H's loss, with zero-point terms, HSE06 was 0.35 eV off on average (16% of their size). That missed our marks, but beat predicting no change between like cases. The others' mean misses were: HISS 0.36 eV (17%), r²SCAN 0.39 eV (18%). At the Si and Ge of a channel, its barriers counted from H₂ in the gas were on average 0.33 eV too low (21%), and its energies to free an H atom 0.48 eV too high (18%). Some of the measured barriers count from H₂ dissolved in the oxide, which could move that first error by 0.1 eV (6%) either way. Those are all in Si, SiGe, SiC or SiO₂, and no other material's, passivant's or step's energy was checked."}, {"for": ["H₂"], "about": "Plane-wave PAW DFT, with waves that fade out about a cutoff of 510 eV and end at 561, the one k-point (¼, ¼, ¼) and 0.01 eV of Gaussian smearing. A learned potential proposed each route, and r²SCAN and HSE06 each relaxed its ends and its elastic band, unless a member's note says otherwise. The other hybrids are single points on HSE06's path, and the other functionals on r²SCAN's. Each member has its own lowest route, so the partner atoms can differ, as well as what the series changes. A route has a start and an end. Each is this route's own local minimum, with the reactants or the products side by side, and their lowest form can lie well under it. A site alone was relaxed once from the clean stack's structure, with no search for lower forms. Against 10 measured activation energies of H₂'s reaction with dangling bonds and of the H's loss, with zero-point terms, HSE06 was 0.35 eV off on average (16% of their size). That missed our marks, but beat predicting no change between like cases. The others' mean misses were: HISS 0.36 eV (17%), r²SCAN 0.39 eV (18%). At the Si and Ge of a channel, its barriers counted from H₂ in the gas were on average 0.33 eV too low (21%), and its energies to free an H atom 0.48 eV too high (18%). Some of the measured barriers count from H₂ dissolved in the oxide, which could move that first error by 0.1 eV (6%) either way. Those are all in Si, SiGe, SiC or SiO₂, and no other material's, passivant's or step's energy was checked."}], "members": [{"member": "H that leaves", "note": "The step is H in the O vacancy → the vacancy + H on a nearby anion, in a cell of charge +1. In HSE06 the program warned that an end may lie above its minimum, which would make the barrier from it too low. In r²SCAN the end lies under 0.03 eV below the top, and so is hardly a minimum. In r²SCAN another route's end, with the products placed otherwise, lies 0.98 eV under this one's, so the barrier from there is that much higher.", "HSE06": 0.08, "HISS": 0.13, "r²SCAN": 0.03}, {"member": "H₂", "note": "The step is the O vacancy + H₂ → 2 H on its cations. In HSE06 and r²SCAN the start's H₂ is stretched, so it is bound to the site and not free. In r²SCAN another route's start, with the reactants placed otherwise, lies 0.24 eV under this one's, so the barrier from there is that much higher.", "HSE06": 1.29, "HISS": 1.48, "r²SCAN": 1.25, "r²SCAN+rVV10": 1.25, "RPBE": 1.1}, {"member": "a proton that strips its H", "note": "The step is H in the O vacancy + H on a nearby anion → the vacancy + H₂, in a cell of charge +2. In HSE06 and r²SCAN an atom over 5 Å away moves by over 0.4 Å between the ends, so the energies may include a change in the stack itself. In r²SCAN the path passes a well of at least 0.75 eV, so it is more than one step, and only one of its tops was climbed.", "HSE06": 1.67, "HISS": 1.73, "r²SCAN": 1.7}], "agreement": {"margin": 0.05, "all methods": {"on_each_member's_sign": {"agree": 2, "disagree": 0, "too_close_to_tell": 1}, "on_each_pair's_order": {"agree": 3, "disagree": 0}}, "HISS against HSE06": {"on_each_member's_sign": {"agree": 3, "disagree": 0}, "on_each_pair's_order": {"agree": 3, "disagree": 0}, "mean_difference": 0.1, "mean_absolute_difference_as_percent_of_the_mean_size": 9.9, "mean_absolute_difference_in_changes_between_members_as_percent_of_their_mean_size": 8.8}, "r²SCAN against HSE06": {"on_each_member's_sign": {"agree": 2, "disagree": 0, "too_close_to_tell": 1}, "on_each_pair's_order": {"agree": 3, "disagree": 0}, "mean_difference": -0.02, "mean_absolute_difference_as_percent_of_the_mean_size": 3.9, "mean_absolute_difference_in_changes_between_members_as_percent_of_their_mean_size": 5.0}}}, {"quantity": "the reaction energy, in eV", "methods_and_checks": [{"for": ["H that leaves", "a proton that strips its H"], "about": "Plane-wave PAW DFT, with waves that fade out about a cutoff of 510 eV and end at 561, the one k-point (¼, ¼, ¼) and 0.01 eV of Gaussian smearing. A learned potential proposed each route, and r²SCAN and HSE06 each relaxed its ends and its elastic band, unless a member's note says otherwise. The other hybrids are single points on HSE06's path, and the other functionals on r²SCAN's. Each member has its own lowest route, so the partner atoms can differ, as well as what the series changes. A route has a start and an end. Each is this route's own local minimum, with the reactants or the products side by side, and their lowest form can lie well under it. Against 10 measured activation energies of H₂'s reaction with dangling bonds and of the H's loss, with zero-point terms, HSE06 was 0.35 eV off on average (16% of their size). That missed our marks, but beat predicting no change between like cases. The others' mean misses were: HISS 0.36 eV (17%), r²SCAN 0.39 eV (18%). At the Si and Ge of a channel, its barriers counted from H₂ in the gas were on average 0.33 eV too low (21%), and its energies to free an H atom 0.48 eV too high (18%). Some of the measured barriers count from H₂ dissolved in the oxide, which could move that first error by 0.1 eV (6%) either way. Those are all in Si, SiGe, SiC or SiO₂, and no other material's, passivant's or step's energy was checked."}, {"for": ["H₂"], "about": "Plane-wave PAW DFT, with waves that fade out about a cutoff of 510 eV and end at 561, the one k-point (¼, ¼, ¼) and 0.01 eV of Gaussian smearing. A learned potential proposed each route, and r²SCAN and HSE06 each relaxed its ends and its elastic band, unless a member's note says otherwise. The other hybrids are single points on HSE06's path, and the other functionals on r²SCAN's. Each member has its own lowest route, so the partner atoms can differ, as well as what the series changes. A route has a start and an end. Each is this route's own local minimum, with the reactants or the products side by side, and their lowest form can lie well under it. A site alone was relaxed once from the clean stack's structure, with no search for lower forms. Against 10 measured activation energies of H₂'s reaction with dangling bonds and of the H's loss, with zero-point terms, HSE06 was 0.35 eV off on average (16% of their size). That missed our marks, but beat predicting no change between like cases. The others' mean misses were: HISS 0.36 eV (17%), r²SCAN 0.39 eV (18%). At the Si and Ge of a channel, its barriers counted from H₂ in the gas were on average 0.33 eV too low (21%), and its energies to free an H atom 0.48 eV too high (18%). Some of the measured barriers count from H₂ dissolved in the oxide, which could move that first error by 0.1 eV (6%) either way. Those are all in Si, SiGe, SiC or SiO₂, and no other material's, passivant's or step's energy was checked."}], "members": [{"member": "H that leaves", "note": "The step is H in the O vacancy → the vacancy + H on a nearby anion, in a cell of charge +1. In HSE06 the program warned that an end may lie above its minimum, which would make the barrier from it too low. In r²SCAN the end lies under 0.03 eV below the top, and so is hardly a minimum. In r²SCAN another route's end, with the products placed otherwise, lies 0.98 eV under this one's, so the barrier from there is that much higher.", "HSE06": 2.01, "HISS": 2.2, "r²SCAN": 2.14}, {"member": "H₂", "note": "The step is the O vacancy + H₂ → 2 H on its cations. In HSE06 and r²SCAN the start's H₂ is stretched, so it is bound to the site and not free. In r²SCAN another route's start, with the reactants placed otherwise, lies 0.24 eV under this one's, so the barrier from there is that much higher.", "HSE06": -1.14, "HISS": -1.3, "r²SCAN": -1.14, "r²SCAN+rVV10": -1.14, "RPBE": -0.95}, {"member": "a proton that strips its H", "note": "The step is H in the O vacancy + H on a nearby anion → the vacancy + H₂, in a cell of charge +2. In HSE06 and r²SCAN an atom over 5 Å away moves by over 0.4 Å between the ends, so the energies may include a change in the stack itself. In r²SCAN the path passes a well of at least 0.75 eV, so it is more than one step, and only one of its tops was climbed.", "HSE06": 0.36, "HISS": 0.46, "r²SCAN": 0.33}], "agreement": {"margin": 0.05, "all methods": {"on_each_member's_sign": {"agree": 3, "disagree": 0}, "on_each_pair's_order": {"agree": 3, "disagree": 0}}, "HISS against HSE06": {"on_each_member's_sign": {"agree": 3, "disagree": 0}, "on_each_pair's_order": {"agree": 3, "disagree": 0}, "mean_difference": 0.0433, "mean_absolute_difference_as_percent_of_the_mean_size": 12.8, "mean_absolute_difference_in_changes_between_members_as_percent_of_their_mean_size": 11.1}, "r²SCAN against HSE06": {"on_each_member's_sign": {"agree": 3, "disagree": 0}, "on_each_pair's_order": {"agree": 3, "disagree": 0}, "mean_difference": 0.0333, "mean_absolute_difference_as_percent_of_the_mean_size": 4.6, "mean_absolute_difference_in_changes_between_members_as_percent_of_their_mean_size": 5.1}}}]}